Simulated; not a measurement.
{"formula": "Lu2NCl3", "space_group": "C2/m", "property": "refractive index and optical absorption", "method": {"name": "r²SCAN+rVV10 by independent particles, moved to HSE06's gap, without excitons, local fields, phonons or spin–orbit coupling", "program": "dft", "known_error": "In our tests on 54 crystals with direct gaps over 1.2 eV, it missed the refractive index measured below the gap by 3% on average, while Abbe numbers were about a quarter too high, and absorption near the edge was often only half the measured."}, "notes": ["The onsets share the error of HSE06's gap. In our tests on 150 semiconductors to which it gave 1 to 4 eV, HSE06 missed the measured gap by 0.3 eV on average, and was up to about 1 eV too narrow in ionic ones.", "Coordinates of k are in the reciprocal axes of the conventional cell.", "The remaining notes are on the crystal's structure and ground state.", "The gap of a halide in r²SCAN+rVV10 is typically 25 to 35% too narrow, by our tests."], "caution": "The crystal's structure or ground state is in some doubt; see the notes after the results.", "values": {"refractive_index_at_long_wavelengths": 2.02, "electronic_permittivity": 4.07, "refractive_index_at_589_nm": 2.06, "refractive_index_at_589_nm_by_polarisation": {"at 25° from a": 2.03, "along b": 2.07, "at 55° from c": 2.09}, "birefringence_at_long_wavelengths": 0.057, "birefringence_at_589_nm": 0.064, "abbe_number": 30, "onset_of_direct_absorption_at_1_per_μm_eV": 3.92, "onset_above_band_gap_eV": 0.8, "onset_of_direct_absorption_at_10_per_μm_eV": 4.68, "direct_absorption_at_589_nm_per_μm": 0, "efficiency_of_an_ideal_solar_cell_0.5_μm_thick_by_direct_absorption_percent": 0.1}, "structure": {"cell": {"a": 15.428, "b": 3.699, "c": 10.285, "beta": 120.53}, "sites": [["Lu", "4i", 0.0866, 0, 0.4535], ["Lu", "4i", 0.3632, 0, 0.2066], ["N", "4i", 0.0768, 0, 0.6577], ["Cl", "4i", 0.1629, 0, 0.0164], ["Cl", "4i", 0.2739, 0, 0.3861], ["Cl", "4i", 0.4494, 0, 0.7565]], "relaxed_in": "r²SCAN+rVV10", "starting_structure": "a calculated one from the Alexandria database"}, "ground_state": {"method": "r²SCAN+rVV10", "program": "dft", "energy_above_hull_meV_per_atom": 14, "magnetic_order": "none"}, "notes_on_the_results": {"notes": ["Every transition is moved up by 0.84 eV, which makes the least direct gap 3.82 eV, as in HSE06. The band gap in HSE06 is 3.12 eV, and without phonons nothing is absorbed between the two.", "The transition across r²SCAN+rVV10's least direct gap, at the zone-boundary point k = (1, 0, 0), is forbidden or nearly so: its Kane energy 2|p|²/m is under 0.01 eV. The first transition at that point whose mean Kane energy is 1 eV or more lies 0.68 eV higher.", "Some polarisation reaches 1 per μm at 3.85 eV, and at 4.48 eV all of them do, a spread of 0.63 eV. The first polarisation lies at 10° from a and the last along b, 90° apart. In between, the strongest absorption falls back to 1.6 per μm, at 4.20 eV.", "Up to 11 eV, the mean ε₂, smoothed by 0.1 eV, has peaks of 1.2 at 4.8 eV, 3.6 at 6.2 eV, 4.4 at 7.0 eV and 6.2 at 10.3 eV.", "Sunlight (AM1.5G) offers 1.3 mA/cm² above the band gap of 3.12 eV, of which a film 500 nm thick on a mirror, with no reflection at its front, absorbs 0.0 by direct transitions. With only the radiative loss of a perfect absorber with that gap, a film's efficiency would be 0.1%. With so indirect a gap a real film also absorbs with a phonon's help, as silicon does, and could be far more efficient.", "The remaining notes are on the crystal's structure and ground state.", "The crystal's strongest bonds, judged by their lengths, formed layers before its relaxation, and now form a three-dimensional network."]}, "run_times": {"this_property": ["HSE06 single point with band energies (12 atoms, 48 k-points, bands at 3 k-points): 45 s on 16 vCPUs (Intel Xeon).", "r²SCAN+rVV10 single point with independent-particle optics (12 atoms, 81 k-points, 145 bands, k·p interpolation between the k-points): 2.6 min on 4 vCPUs (Intel Xeon).", "r²SCAN+rVV10 single point with independent-particle optics (12 atoms, 81 k-points, 1 k-point for the optics, 43 empty bands): 56 s on 4 vCPUs (Intel Xeon).", "Together these used 26 vCPU-minutes."]}}